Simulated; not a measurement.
{"formula": "Mg3VO4", "space_group": "Pm-3m", "property": "altermagnetism and spin splitting", "method": {"name": "r²SCAN+U (U = 1 eV on V)", "program": "dft", "known_error": "Its classing of a given order agreed with a second analysis for all 137 antiferromagnets in our tests, so it is as sure as the calculated order and structure."}, "notes": ["In the calculated order, spins are opposed in all of the V–V pairs at 4.24 Å and in none at 6.00 Å. The real crystal's pattern can be another.", "The remaining notes are on the crystal's structure and ground state.", "In our tests on oxides, the gap in r²SCAN with a U missed measured ones by 0.5 eV on average, and was about as often too wide as too narrow.", "r²SCAN+U can choose the wrong magnetic order, or give one to a crystal that really has none."], "caution": "The crystal's structure or ground state is in some doubt; see the notes after the results.", "values": {"is_altermagnet": false, "largest_spin_moment_within_a_sphere_μB": 2.19}, "structure": {"cell": {"a": 4.243}, "sites": [["Mg", "3c", 0, 0.5, 0.5], ["V", "1a", 0, 0, 0], ["O", "1b", 0.5, 0.5, 0.5], ["O", "3d", 0.5, 0, 0]], "relaxed_in": "r²SCAN+U (U = 1 eV on V)", "starting_structure": "a calculated one from the Alexandria database"}, "ground_state": {"method": "r²SCAN+U", "program": "dft", "energy_above_hull_meV_per_atom": 18, "magnetic_order": "antiferromagnetic"}, "notes_on_the_results": {"notes": ["It isn't an altermagnet, since a translation takes one spin's atoms to the other's, which makes the two spins' bands the same at every k-point. None of the orders that were searched is one.", "The remaining notes are on the crystal's structure and ground state.", "Another structure of this formula, one from OQMD in space group P2/c, lies 14 meV per atom below the crystal.", "The lowest calculated mixture of competing phases rests on the fitted energy of V, with which that metal's compounds are usually off by 0.1 eV for each of its atoms, and seldom by over 0.3. Alloys and other metal-rich compounds of V are left out in r²SCAN+U, and one of them might lower the mixture."]}}